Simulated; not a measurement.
{"formula": "PdCrIrO6", "space_group": "P-31c", "property": "magnetic ground state among collinear orders", "method": {"name": "r²SCAN", "program": "The DFT code, and the DFT code for spin–orbit coupling, in r²SCAN's locally collinear form", "known_error": "On oxides and halides that come out as metals without a U in our tests, it told rightly whether a magnet has a net moment or is an antiferromagnet in 25 of 44, and gave moments to 32 of 38 that have no magnetic order. Its competing phases and elements may have used any of our builds. Put on one zero, their energies agreed within 0.13 meV per atom in nine of ten, but about one magnetic run in fifty ended in another state."}, "notes": ["The moments are spins alone, and a site's is that within a sphere whose radius is about 0.4 of its atom's shortest bond. That holds only a third to three quarters of a 4d or 5d ion's spin.", "The values with spin–orbit coupling rest on a further run, with no atom moved and the spins started along c. All the others leave it out.", "The polarisation is averaged over about 0.1 eV.", "Without a U, r²SCAN can turn an insulating oxide or halide with moments into a metal.", "The magnetic orders were compared without spin–orbit coupling, which is strong on Ir, and can change which is lowest.", "r²SCAN can give a metal moments that are too large, or that the real one lacks, and can choose the wrong order."], "caution": "Some of these results are doubtful; see the notes after them.", "values": {"magnetic_order": "ferrimagnetic", "kind_of_order_is_decided_in_this_method": true, "net_moment_μB_per_formula_unit": 1.0, "magnetisation_T": 0.13, "site_moments_μB": {"Pd": 0.11, "Cr": 1.88, "Ir": -0.49, "O": -0.11}, "spin_polarisation_at_fermi_level_percent": 100, "whole_band_gap_of_the_insulating_spin_eV": 0.44, "with_spin_orbit": {"sizes_of_spin_moments_μB": {"Cr": 1.89, "Ir": 0.44}, "net_spin_moment_μB_per_formula_unit": 1.15}, "without_it_on_the_same_k_points": {"sizes_of_spin_moments_μB": {"Cr": 1.89, "Ir": 0.5}, "net_spin_moment_μB_per_formula_unit": 1.0}, "list_of_orders": [{"order": "parallel spins on Cr with Ir opposed", "energy_meV_per_magnetic_atom": 0}, {"order": "spins opposed in none of the Cr–Cr pairs at 4.94 Å and half at 5.20 Å", "energy_meV_per_magnetic_atom": 56}, {"order": "spins opposed in 2/3 of the Cr–Cr pairs at 4.94 Å and 1/3 at 5.20 Å", "energy_meV_per_magnetic_atom": 81}, {"order": "spins opposed in none of the Cr–Cr pairs at 4.94 Å and all at 5.20 Å", "energy_meV_per_magnetic_atom": 92}]}, "structure": {"cell": {"a": 4.942, "c": 8.699}, "sites": [["Pd", "2b", 0, 0, 0], ["Cr", "2c", "1/3", "2/3", 0.25], ["Ir", "2d", "2/3", "1/3", 0.25], ["O", "12i", -0.0064, 0.3481, 0.6273]], "relaxed_in": "r²SCAN", "starting_structure": "a calculated one from the Alexandria database"}, "ground_state": {"method": "r²SCAN", "program": "The DFT code, and the DFT code for spin–orbit coupling, in r²SCAN's locally collinear form", "energy_above_hull_meV_per_atom": 80}, "notes_on_the_results": {"notes": ["By their coarse meshes of k-points, the list's energies can be several meV off.", "This is the lowest state found from 21 collinear starts. The list's distances and energies, per Cr, are from rougher runs with fewer k-points, on the structure relaxed from parallel spins. With the two compared states relaxed and with the full k-points, the best other state whose large spins aren't parallel lies 54 meV per Cr higher. The list leaves out further states, from +141 up.", "It is a half-metal, with its gap in the minority spin.", "Spin–orbit coupling takes the ground state's density of states at the Fermi level from 0.27 to 0.32 per eV per atom. The states vary steeply with energy near the Fermi level, so their average can be far from the density at that level itself.", "With spin–orbit coupling, Ir's spin density can point many ways within each atom, and r²SCAN has no unique form for that. The run with it takes the locally collinear form, which follows the spin's direction at each point. The gap and Ir's spin can depend strongly on that choice, and on the code. The projected form, which is the DFT code's default and takes only the spin along one axis, tends to give narrower gaps, and the multicollinear form wider ones. None is known to be the most accurate.", "The integral of the spin density's size, whatever its direction, is 3.78 μB per formula unit with the coupling and 3.95 without it."]}}